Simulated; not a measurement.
{"material": "amorphous Al₄₃Ge₂₉P₁₉Si₉ oxide", "family": "silicate glasses and oxynitrides", "design": {"base": "Al", "second": "Si", "second_percent": 9, "third": "Ge", "third_percent": 29, "fourth": "P", "fourth_percent": 19, "nitrogen": 0}, "nominal_atomic_percent": {"Al": 14.93, "Ge": 10.07, "O": 65.28, "P": 6.6, "Si": 3.12}, "method": "One cell of this glass, which learned potentials quenched from the melt and DFT then relaxed. One cell's values scatter about the glass's. Springs kept the hot anions from pairing. So fast a quench leaves more disorder than a real glass has, and the composition may really crystallise or unmix. VASP then calculated the cells in r²SCAN+rVV10 at one k-point, without spin. A cell counts as relaxed if no force is over 0.15 eV/Å. A learned potential proposes how the ions follow a strain or a field, and directions in which it slides are pinned. That can leave one cell's modulus a fifth too high. The moduli are Voigt's averages, an upper bound. Neighbours are counted within 1.32 times the cation's usual distance to its three nearest anions, and their means are over the cations. The mean bond length averages each kind of bond's median. The formation energy is from the elements' crystals and molecules, whose runs had their own cutoff and k-meshes, with no correction. The electrons' responses are plain r²SCAN's. The spectrum is of independent electrons on a finer mesh, with the empty bands raised by HSE06's shift. Tauc's line is fitted where α is 30,000 to 200,000 per cm, and no gap is given where it ends well below the cells' lowest transitions. The index is at 633 nm, from ε∞ in a finite field, with that spectrum's dispersion.", "check_against_measurements": {"summary": "Against measurements on dense films and bulk glasses of oxides and oxynitrides, this method's mean error, and its root-mean-square error in a change, were: density 1% low and 5% (45 cases); Young's modulus 18% low and 21% (29 cases); index 1% high and 3% (34 cases); dielectric constant κ 3% low and 37% (76 cases); Tauc gap 13% low and 23% (31 cases, and 1 with no value). Over amorphous materials of all sorts, they were 1% high and 2% for 50 bond lengths, and 1% high and 13% for 53 coordination numbers. No formation energy or thermal conductivity was compared.", "properties": {"density": {"bar": "met", "least_change_taken_as_resolved": "12%"}, "Young's modulus": {"bar": "missed, with an error in a change of 21% (23% among films), against a bar of 11% and 64% for predicting no change", "least_change_taken_as_resolved": "26%"}, "refractive index": {"bar": "missed, with an error in a change of 4.1% among films, against a bar of 3.5% and 19% for predicting no change", "least_change_taken_as_resolved": "7%"}, "dielectric constant κ": {"bar": "missed, with an error in a change of 37% (45% among films), against a bar of 15% and 90% for predicting no change", "least_change_taken_as_resolved": "45%"}, "Tauc gap": {"bar": "missed, with an error in a change of 23%, against a bar of 9% and 39% for predicting no change", "least_change_taken_as_resolved": "26%"}, "mean bond length": {"bar": "missed, with an error in a change of 2.7% among films, against a bar of 2% and 22% for predicting no change", "least_change_taken_as_resolved": "4%"}, "mean coordination number": {"bar": "missed, with an error in a change of 13% (15% among films), against a bar of 10% and 69% for predicting no change", "least_change_taken_as_resolved": "17%"}}}, "atoms_in_the_cell": {"Al": 16, "Ge": 11, "O": 67, "P": 6, "Si": 3}, "density_g_per_cm3": 3.024, "youngs_modulus_gpa": 68.69, "mean_coordination": 4.194, "mean_bond_length_angstrom": 1.732, "formation_energy_ev_per_atom": -2.54, "static_dielectric_constant": 6.001, "refractive_index": 1.586, "tauc_gap_ev": 5.079, "bulk_modulus_gpa": 49.08, "shear_modulus_gpa": 27.113, "electronic_dielectric_constant": 2.478, "hse06_gap_between_levels_at_gamma_ev": 4.482, "failures": [], "structure_from_the_learned_potential": {"cubic_cell_side_angstrom": 11.217, "positions_angstrom": {"Al": [[0.419, 5.297, 10.516], [8.248, 3.887, 5.114], [5.182, 8.226, 3.538], [10.85, 2.668, 5.178], [6.238, 10.715, 4.629], [2.096, 4.68, 5.444], [4.567, 10.898, 2.006], [1.364, 10.653, 9.902], [1.01, 3.493, 2.768], [5.7, 3.574, 0.32], [7.035, 3.182, 8.255], [9.329, 6.346, 3.353], [8.89, 3.568, 2.122], [2.292, 8.903, 3.366], [9.044, 0.897, 3.985], [4.36, 3.349, 9.194]], "Ge": [[8.038, 8.041, 0.348], [2.835, 1.813, 0.602], [7.956, 8.679, 8.36], [8.381, 5.799, 7.786], [4.926, 3.196, 5.84], [10.734, 8.193, 10.024], [3.677, 0.175, 5.822], [6.367, 2.204, 3.151], [8.695, 4.287, 10.407], [7.926, 0.32, 7.02], [5.423, 9.24, 10.565]], "O": [[8.412, 4.778, 3.447], [8.599, 7.783, 2.778], [2.886, 2.522, 8.47], [10.157, 4.653, 0.008], [8.176, 5.787, 9.514], [5.014, 5.159, 0.434], [8.959, 10.513, 3.255], [3.425, 0.906, 1.966], [9.583, 0.18, 7.535], [4.799, 7.736, 11.093], [6.676, 9.234, 3.73], [9.668, 7.681, 0.121], [6.46, 3.156, 4.727], [5.206, 10.538, 0.412], [0.613, 0.159, 8.49], [7.783, 3.747, 0.647], [7.496, 7.282, 7.434], [4.875, 7.53, 5.115], [4.144, 2.661, 10.929], [3.712, 8.243, 7.275], [1.79, 5.14, 3.008], [2.549, 8.427, 5.067], [5.519, 3.004, 1.972], [3.24, 10.785, 7.429], [7.7, 4.481, 6.808], [0.261, 10.616, 6.124], [10.498, 3.299, 2.636], [2.211, 0.604, 10.754], [10.87, 6.316, 2.553], [0.236, 9.604, 10.657], [2.262, 0.573, 4.94], [2.437, 9.334, 9.199], [5.263, 6.998, 2.39], [7.592, 9.475, 1.249], [10.06, 4.346, 5.567], [8.098, 1.993, 2.778], [6.08, 3.46, 9.759], [8.646, 3.257, 9.027], [1.137, 3.33, 4.56], [9.057, 2.302, 5.127], [1.705, 2.879, 1.326], [0.068, 1.845, 6.727], [4.792, 10.151, 5.361], [5.345, 3.549, 7.486], [0.331, 6.775, 9.563], [7.164, 8.791, 10.036], [1.298, 5.873, 0.699], [9.631, 8.738, 8.705], [3.669, 3.914, 4.999], [10.105, 6.023, 7.363], [9.544, 6.695, 5.072], [4.844, 1.432, 5.771], [5.815, 0.487, 3.205], [7.709, 0.192, 5.263], [1.848, 7.566, 2.397], [0.991, 3.987, 9.49], [0.707, 5.994, 5.482], [7.009, 1.55, 7.663], [0.988, 10.001, 3.524], [7.263, 9.981, 7.474], [10.889, 0.996, 4.189], [3.305, 4.804, 8.966], [3.97, 9.423, 2.876], [7.111, 6.638, 0.62], [4.898, 9.636, 8.916], [1.601, 4.184, 7.09], [3.079, 6.153, 6.109]], "P": [[10.505, 5.807, 5.872], [3.536, 9.483, 8.196], [11.081, 0.445, 7.237], [2.138, 3.896, 8.473], [3.524, 7.529, 5.826], [1.138, 6.238, 2.158]], "Si": [[8.084, 9.285, 2.803], [5.479, 6.582, 0.866], [0.799, 11.119, 4.616]]}}, "structure_relaxed_by_dft": {"cubic_cell_side_angstrom": 11.221, "positions_angstrom": {"Al": [[0.435, 5.308, 10.512], [8.247, 3.883, 5.115], [5.185, 8.226, 3.553], [10.856, 2.669, 5.206], [6.251, 10.707, 4.631], [2.094, 4.687, 5.446], [4.562, 10.9, 2.013], [1.366, 10.656, 9.91], [1.002, 3.489, 2.773], [5.696, 3.574, 0.312], [7.033, 3.195, 8.248], [9.338, 6.349, 3.349], [8.887, 3.562, 2.122], [2.293, 8.905, 3.374], [9.052, 0.901, 3.98], [4.368, 3.342, 9.184]], "Ge": [[8.039, 8.03, 0.345], [2.841, 1.818, 0.609], [7.955, 8.686, 8.353], [8.38, 5.806, 7.78], [4.928, 3.205, 5.831], [10.737, 8.196, 10.017], [3.684, 0.17, 5.825], [6.364, 2.191, 3.151], [8.7, 4.304, 10.405], [7.932, 0.336, 7.02], [5.432, 9.243, 10.578]], "O": [[8.422, 4.776, 3.451], [8.601, 7.781, 2.772], [2.884, 2.523, 8.462], [10.175, 4.662, 11.203], [8.181, 5.811, 9.513], [5.005, 5.154, 0.445], [8.958, 10.522, 3.248], [3.422, 0.911, 1.983], [9.585, 0.196, 7.563], [4.809, 7.738, 11.117], [6.678, 9.231, 3.726], [9.671, 7.675, 0.112], [6.464, 3.163, 4.72], [5.197, 10.551, 0.414], [0.621, 0.144, 8.491], [7.793, 3.757, 0.647], [7.496, 7.29, 7.41], [4.878, 7.544, 5.14], [4.148, 2.655, 10.918], [3.688, 8.253, 7.284], [1.768, 5.141, 3.009], [2.553, 8.423, 5.072], [5.525, 2.974, 1.952], [3.254, 10.786, 7.438], [7.695, 4.483, 6.797], [0.239, 10.621, 6.134], [10.499, 3.288, 2.613], [2.202, 0.608, 10.771], [10.875, 6.339, 2.544], [0.23, 9.611, 10.662], [2.252, 0.564, 4.962], [2.439, 9.343, 9.211], [5.265, 6.99, 2.413], [7.586, 9.47, 1.243], [10.062, 4.346, 5.573], [8.099, 1.993, 2.784], [6.087, 3.468, 9.757], [8.647, 3.279, 9.014], [1.131, 3.331, 4.565], [9.062, 2.3, 5.137], [1.719, 2.902, 1.327], [0.068, 1.842, 6.745], [4.81, 10.155, 5.376], [5.343, 3.548, 7.485], [0.34, 6.777, 9.555], [7.166, 8.783, 10.034], [1.295, 5.888, 0.7], [9.639, 8.737, 8.692], [3.674, 3.937, 4.987], [10.113, 6.026, 7.36], [9.557, 6.695, 5.067], [4.836, 1.444, 5.753], [5.816, 0.471, 3.207], [7.715, 0.199, 5.258], [1.859, 7.558, 2.413], [1.014, 4.0, 9.492], [0.706, 5.989, 5.487], [7.004, 1.564, 7.66], [0.977, 9.989, 3.541], [7.264, 10.001, 7.477], [10.894, 1.003, 4.201], [3.319, 4.802, 8.949], [3.971, 9.424, 2.886], [7.114, 6.623, 0.634], [4.903, 9.616, 8.92], [1.605, 4.184, 7.09], [3.077, 6.16, 6.118]], "P": [[10.508, 5.806, 5.871], [3.539, 9.49, 8.21], [11.08, 0.442, 7.254], [2.148, 3.9, 8.468], [3.525, 7.533, 5.841], [1.135, 6.245, 2.157]], "Si": [[8.087, 9.286, 2.797], [5.478, 6.576, 0.885], [0.791, 11.117, 4.627]]}}, "run_times": ["melt and quench on the learned potential PET-MAD-S 1.6 (with VASP's single points, to correct its pressure), 6 runs (98 to 103 atoms): 7,065 to 11,430 s each on 4 vCPUs (AMD EPYC).", "r²SCAN+rVV10 relaxation in VASP, 6 runs (98 to 103 atoms): 486 to 779 s each on 16 vCPUs (AMD EPYC, Intel Xeon).", "r²SCAN response to a field in VASP, 4 runs (101 to 103 atoms): 1,489 to 2,395 s each on 16 vCPUs (AMD EPYC, Intel Xeon).", "r²SCAN+rVV10 force constants in VASP, 4 runs (101 to 103 atoms): 1,213 to 1,364 s each on 16 vCPUs (AMD EPYC, Intel Xeon).", "r²SCAN+rVV10 elastic constants in VASP, 5 runs (98 to 103 atoms): 1,614 to 2,732 s each on 16 vCPUs (AMD EPYC).", "HSE06 levels in VASP, 4 runs (101 to 103 atoms): 233 to 321 s each on 16 vCPUs (AMD EPYC, Intel Xeon).", "r²SCAN optical spectrum in VASP, 4 runs (101 to 103 atoms): 643 to 957 s each on 16 vCPUs (AMD EPYC, Intel Xeon).", "r²SCAN response to a field in VASP (again, by damped steps, as the Born charges had missed their sum rule), 2 runs (101 to 103 atoms): 2,344 to 3,270 s each on 16 vCPUs (AMD EPYC, Intel Xeon).", "r²SCAN+rVV10 elastic constants in VASP, with no result: 1,780 s on 16 vCPUs (AMD EPYC)."]}